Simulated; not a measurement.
{"formula": "Ba2AlNbO6", "space_group": "Fm-3m", "property": "point defect", "of": {"defect": "N on O's site"}, "method": {"name": "r²SCAN supercell at one k-point, searched from several starting structures in PBEsol, relaxed in VASP, given its energies by single points in our DFT code, corrected for its size, and set against HSE06's band edges", "program": "VASP 6.6.1 for the supercells' structures, with our DFT code for their energies, our DFT code for the band edges and the permittivity, and pydefect 0.10.1 for the correction", "known_error": "Twenty-four acceptors' levels were 0.26 eV from measured ones on average, and mostly too deep; formation energies were 0.5 eV off for Schottky and Frenkel pairs, nearly all in halides, and a like calculation of neutral oxygen vacancies was 0.8 eV off. All those tests but the oxygen vacancies' had VASP's energies for the supercells, and not our DFT code's. The cells weren't relaxed again in our DFT code, which would usually change the energies only slightly. A capture's relaxation and emission peak are more sensitive to that."}, "notes": ["Charges from +1 to −1 were calculated, in a supercell of 60 atoms whose images lie 9.8 Å apart. There, at one mean-value k-point, away from Γ, VASP relaxed ten defect structures with PBEsol, and then, with r²SCAN, the best at each charge that the defect held. A relaxation stops, often at its first step in the second functional, once it is predicted to gain under 4 meV more in the first or 8 meV in the second, and that gain is counted. One that runs out of steps may have up to 50 meV left. The size correction (after Kumagai and Oba) uses a static permittivity of 28.", "The remaining notes are on the crystal's structure and ground state.", "In a wide-gap oxide of Ti, V, Nb, Ta, Mo or W, the gap in r²SCAN is typically 0 to 15% below the measured edge of absorption, by our tests."], "caution": "Some of these results are doubtful; see the notes after them.", "structure": {"cell": {"a": 7.976}, "sites": [["Ba", "8c", 0.25, 0.25, 0.25], ["Al", "4a", 0, 0, 0], ["Nb", "4b", 0.5, 0.5, 0.5], ["O", "24e", 0.2476, 0, 0]], "relaxed_in": "r²SCAN", "starting_structure": "a calculated one from the Alexandria database"}, "values": {"host_band_gap_eV": 4.49, "stable_charges": [1, 0, -1], "transition_levels": [{"charges": "+1/0", "above_valence_band_eV": 1.51, "below_conduction_band_eV": 2.97}, {"charges": "0/-1", "above_valence_band_eV": 1.73, "below_conduction_band_eV": 2.76}], "formation_energy_with_fermi_level_at_valence_band_top_eV": {"+1": 0.76, "0": 2.28, "-1": 4.0}, "formation_energy_with_fermi_level_in_mid_gap_eV": 1.76, "growth_for_these_energies": {"favours_the_defect": "most", "chemical_potentials_from_elements_at_0_K_eV": {"N": -1.03, "O": -4.05}, "in_equilibrium_with": ["the phases into which the crystal would decompose, in its place", "N₂ gas at 1000 K and 1 bar", "solid BaAl₂O₄ from the Materials Project", "solid Ba₅Nb₄O₁₅ from the Materials Project", "solid Ba₄AlNbO₈ (structure by analogy)", "solid Ba₂NbO₃N from OQMD"]}, "unpaired_electrons": {"+1": 2, "0": 1, "-1": 0}, "capture_of_a_carrier": {"charge_before": 0, "captures": "electron", "zero_phonon_line_eV": 2.76, "relaxation_energy_eV": 1.12, "mean_phonon_energy_meV": 60, "huang_rhys_factor": null, "classical_barrier_to_nonradiative_capture_eV": null, "emission_peak_if_radiative_eV": 1.63, "emission_width_at_300_K_eV": 0.67}}, "ground_state": {"method": "r²SCAN", "program": "our DFT code", "energy_above_hull_meV_per_atom": 10, "magnetic_order": "none"}, "notes_on_the_results": {"notes": ["Aligned by the mean electrostatic potential, HSE06's valence-band top lies 0.78 eV below r²SCAN's, and its conduction-band bottom 0.31 eV above r²SCAN's, whose gap is 3.40 eV with the supercell's settings. Unless it is said below, a deep level stays put while those edges move, so its depth changes by that edge's shift.", "The formation energies and levels are from single points in our DFT code with r²SCAN, at the same k-point, on the structures that VASP relaxed: the perfect cell's and the defect's at charges of +1, 0 and −1. The elements' energies are our DFT code's too, as the chemical potentials are. The structures, the spins, the orbitals that decide which states count and the relaxation that follows a capture are VASP's. So are r²SCAN's own gap and band edges above, and the energy by which the perfect crystal traps a carrier, which therefore compares only roughly with the energies here.", "At a charge of −1, it has 1 Nb at 1.88 Å, 1 Al at 1.98 Å and 4 Ba at 2.82 Å, where O had 1 Al at 1.97 Å, 1 Nb at 2.01 Å and 4 Ba at 2.82 Å. At a charge of 0, with one unpaired electron and 64% of the atoms' spin on one N, it has 1 Al at 1.99 Å, 1 Nb at 2.06 Å and 4 Ba at 2.83 Å, where O had 1 Al at 1.97 Å, 1 Nb at 2.01 Å and 4 Ba at 2.82 Å. At a charge of +1, with two unpaired electrons and 66% of the atoms' spin on one N, it has 1 Al at 1.99 Å, 1 Nb at 2.24 Å and 4 Ba at 2.87 Å, where O had 1 Al at 1.97 Å, 1 Nb at 2.01 Å and 4 Ba at 2.82 Å.", "These energies put the crystal 10 meV per atom above its competing phases of other formulas, which is within the functional's error, so it is taken as level with them, which narrows the chemical potentials' range or fixes them.", "At a charge of 0 the defect can capture an electron from the conduction-band bottom, which frees 2.76 eV. The atoms then move, by 2.1 amu^½ Å in mass-weighted distance, and give 1.12 eV to phonons, so the emission peaks at 1.63 eV. Of that relaxation, 0.36 eV is the correction for the cell's size, mostly for the ions' polarisation beyond it. The motion and its forces are only those within the cell. By the forces that set off that motion, the phonons' mean energy is 60 meV. That makes the band 0.61 eV wide at half its height in the cold, and 0.67 eV at 300 K. The classical barrier to capture and the Huang–Rhys factor are too sensitive to the small forces that were left on the initial structure to be given. Any error in HSE06's gap passes into these energies. Stiff modes rule the phonons' mean energy, so a Huang–Rhys factor made from it would be a lower bound. The electron is taken from its band's edge, though by this method it first traps itself in this crystal, by 0.45 eV, which would lower the zero-phonon line by as much. In our tests in GaN, this method's emission peaks were 0.15 to 0.9 eV too low.", "N₂ and O₂ are taken as no richer than at 1000 K and 1 bar, and all else is at 0 K. With the Fermi level less than 0.48 eV below the conduction-band bottom its energy is below zero, so it would form until it had pushed the Fermi level back.", "The charge 0 is stable by only 0.11 eV, which is within this method's error, so it may not be stable at all. Each charge's spin was chosen at a k-point that splits degenerate levels, and in PBEsol unless another came close there, so a higher one may be the true one. Only the nearest neighbours are listed, so longer bonds may be left out. In such a compound of Nb, HSE06's gap may be too wide as well as too narrow, and the levels' depths err with it. The edges' error also passes into the formation energies of charged states, and of those with a shallow or localised carrier."]}, "run_times": {"this_property": ["Our DFT code, r²SCAN single point (10 atoms, 4×4×4 k-mesh): 4 s on 4 vCPUs (AMD EPYC).", "Our DFT code, HSE06 single point (10 atoms, 4×4×4 k-mesh): 10 s on 16 vCPUs (AMD EPYC).", "Our DFT code, r²SCAN single point with band energies (10 atoms, 5×5×5 k-mesh, bands at 4 k-points): 6 s on 4 vCPUs (AMD EPYC).", "Our DFT code, r²SCAN DFPT Γ-point phonons, permittivity and Born charges with their ground state (10 atoms, 4×4×4 k-mesh, further k-points of its own for the field's response): 22 s on 4 vCPUs (AMD EPYC).", "pydefect, finite-size charge corrections, 11 runs: 2 to 3 s each on 4 vCPUs (AMD EPYC), summing to 25 s.", "Our DFT code, r²SCAN single point, 4 runs (60 atoms, 1 k-point): from 16 s (charged cell) to 31 s (spin-polarised, charged cell) on 4 vCPUs (Intel Xeon), summing to 94 s.", "Its runs, timed or not, include those on the perfect crystal, and any on an element, but not those behind its hull of competing phases."]}}